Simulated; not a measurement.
{"formula": "SrPtTeO6", "space_group": "P312", "property": "infrared spectrum", "method": {"name": "r²SCAN, from the harmonic vibrations at Γ and the Born charges", "program": "dft", "known_error": "In our tests of r²SCAN on 200 measured infrared and Raman lines of 41 crystals, half of the frequencies were within 1.6% and nine in ten within 7%, soft ones worst, but no intensity was compared with a measurement."}, "notes": ["By symmetry, the optical modes are 3A1, seen in Raman spectra alone; 5A2, seen in infrared spectra alone; and 8E, seen in both Raman and infrared spectra.", "Only a few kinds of bond are examined in naming a mode's motion, so it may also stretch others.", "The lines are at their harmonic, transverse frequencies. Stability away from Γ wasn't calculated. Intensities are areas, averaged over directions and for a mole of the formula as it's written. A relative one has the largest as 100, and is null where symmetry forbids the line. Brackets give the direction of the field that is absorbed. Only the main shares of the kinetic energy are given.", "The values leave out spin–orbit coupling.", "The remaining notes are on the crystal's structure and ground state.", "In our tests on compounds of Rh, Ir, Pd, Pt or Au with oxygen or a halogen, the gap in r²SCAN was typically 30 to 50% narrower than HSE06's, which may itself be too wide."], "values": {"infrared_active_lines": 13, "strongest_line_cm-1": 505, "its_intensity_km_per_mol": 2726, "total_intensity_km_per_mol": 4562, "highest_polar_longitudinal_frequency_cm-1": 684, "lines": [{"frequency_cm-1": 126, "symmetry": "E (⊥ c)", "relative_intensity": 6, "raman_active": true, "kinetic_energy": "Sr 82%"}, {"frequency_cm-1": 138, "symmetry": "A2 (∥ c)", "relative_intensity": 5, "raman_active": false, "kinetic_energy": "Sr 63%, Pt 20%, O 16%"}, {"frequency_cm-1": 186, "symmetry": "A2 (∥ c)", "relative_intensity": 0, "raman_active": false, "kinetic_energy": "Te 50%, Pt 28%"}, {"frequency_cm-1": 227, "symmetry": "E (⊥ c)", "relative_intensity": 0, "raman_active": true, "kinetic_energy": "O 94%"}, {"frequency_cm-1": 257, "symmetry": "A2 (∥ c)", "relative_intensity": 0, "raman_active": false, "kinetic_energy": "O 76%"}, {"frequency_cm-1": 296, "symmetry": "E (⊥ c)", "relative_intensity": 2, "raman_active": true, "kinetic_energy": "Te 50%, Pt 37%"}, {"frequency_cm-1": 322, "symmetry": "E (⊥ c)", "relative_intensity": 11, "raman_active": true, "kinetic_energy": "O 91%"}, {"frequency_cm-1": 327, "symmetry": "A1", "relative_intensity": null, "raman_active": true, "kinetic_energy": "O 100%"}, {"frequency_cm-1": 505, "symmetry": "E (⊥ c)", "relative_intensity": 100, "raman_active": true, "kinetic_energy": "O 89%", "motion": "stretches Pt–O"}, {"frequency_cm-1": 552, "symmetry": "A2 (∥ c)", "relative_intensity": 0, "raman_active": false, "kinetic_energy": "O 94%", "motion": "stretches Te–O and Pt–O"}, {"frequency_cm-1": 579, "symmetry": "E (⊥ c)", "relative_intensity": 12, "raman_active": true, "kinetic_energy": "O 96%", "motion": "stretches Te–O"}, {"frequency_cm-1": 591, "symmetry": "E (⊥ c)", "relative_intensity": 0, "raman_active": true, "kinetic_energy": "O 99%", "motion": "stretches Pt–O"}, {"frequency_cm-1": 594, "symmetry": "A1", "relative_intensity": null, "raman_active": true, "kinetic_energy": "O 100%", "motion": "stretches Pt–O"}, {"frequency_cm-1": 616, "symmetry": "A2 (∥ c)", "relative_intensity": 24, "raman_active": false, "kinetic_energy": "O 81%", "motion": "stretches Pt–O and Te–O"}, {"frequency_cm-1": 667, "symmetry": "E (⊥ c)", "relative_intensity": 5, "raman_active": true, "kinetic_energy": "O 95%", "motion": "stretches Te–O"}, {"frequency_cm-1": 676, "symmetry": "A1", "relative_intensity": null, "raman_active": true, "kinetic_energy": "O 100%", "motion": "stretches Te–O"}]}, "structure": {"cell": {"a": 5.232, "c": 5.404}, "sites": [["Sr", "1a", 0, 0, 0], ["Pt", "1d", "1/3", "2/3", 0.5], ["Te", "1f", "2/3", "1/3", 0.5], ["O", "6l", 0.3734, 0.01, 0.6998]], "relaxed_in": "r²SCAN", "starting_structure": "a calculated one, made by putting other elements into a structure from the Materials Project or the Crystallography Open Database and relaxing it with the learned potential PET-OMat"}, "ground_state": {"method": "r²SCAN", "program": "dft", "energy_above_hull_meV_per_atom": 0, "magnetic_order": "none"}, "notes_on_the_results": {"notes": ["The Born charges, as means over directions and each element's atoms, are 2.81 for Sr, 2.50 for Pt, 4.65 for Te and −1.66 for O. A line's dipole needn't follow from the mean Born charges, since their principal values run from 1.36 to 3.08 for Pt, from 2.48 to 5.73 for Te and from −2.55 to −0.79 for O."]}, "run_times": {"this_property": ["r²SCAN DFPT Γ-point phonons, permittivity and Born charges with their ground state (9 atoms, 5×5×5 k-mesh, further k-points of its own for the field's response): 22 s on 16 vCPUs (AMD EPYC)."]}}